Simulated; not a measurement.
{"formula": "C36H30Cl6Te3", "space_group": "R-3", "property": "electric field gradients and quadrupole couplings", "method": {"name": "r²SCAN+rVV10", "program": "dft", "known_error": "In our tests on 74 crystals, 83 quadrupole couplings of various elements lay typically 10% from the measured ones, and within 25% four times in five, though small ones can be far off."}, "notes": ["The gradients are for atoms at rest. Vzz is the tensor's principal value of largest size. A coupling is the size of eQVzz/h, for the isotope's tabulated quadrupole moment Q (Stone, IAEA, INDC(NDS)-0833, 2021). A site's number counts its element's sites in the structure's order.", "Spin–orbit coupling is left out, which can move the gradients at and beside Te. In our tests it moved some heavy elements' by next to nothing, and Bi's in Bi₂Se₃ by over half.", "Our tests had no ²H. Where water or a CH₃, NH₃ or NH₄ group turns, a measured coupling is an average, and can be far smaller.", "The remaining notes are on the crystal's structure and ground state.", "In a crystal of molecules, the gap in r²SCAN+rVV10 was typically 35 to 45% narrower than by G₀W₀ in our tests.", "With spin–orbit coupling a gap in r²SCAN+rVV10 is usually too narrow, so it needn't be nearer the real one than the gap without."], "caution": "The crystal's structure or ground state is in some doubt; see the notes after the results.", "structure": {"cell": {"a": 14.14, "c": 15.69}, "sites": [["C", "18f", 0.0053, 0.3935, 0.0894], ["C", "18f", 0.0228, 0.7191, 0.6415], ["C", "18f", 0.0241, 0.1406, 0.3429], ["C", "18f", 0.0382, 0.813, 0.6824], ["C", "18f", 0.0509, 0.5025, 0.1127], ["C", "18f", 0.0849, 0.8971, 0.4063], ["H", "18f", -0.0013, 0.7329, 0.2115], ["H", "18f", 0, 0.8476, 0.4246], ["H", "18f", 0.0131, 0.5263, 0.1619], ["H", "18f", 0.0167, 0.2782, 0.0067], ["H", "18f", 0.0979, 0.8483, 0.7332], ["Te", "3a", 0, 0, 0], ["Te", "6c", 0, 0, 0.2757], ["Cl", "18f", 0.0843, 0.1699, 0.9044]], "relaxed_in": "r²SCAN+rVV10", "starting_structure": "a measured one from the Crystallography Open Database"}, "values": {"sites": {"C1": {"Vzz_1e21_V_per_m2": 3.4, "asymmetry": 0.08}, "C2": {"Vzz_1e21_V_per_m2": 3.37, "asymmetry": 0.14}, "C3": {"Vzz_1e21_V_per_m2": -2.51, "asymmetry": 0.24}, "C4": {"Vzz_1e21_V_per_m2": 2.91, "asymmetry": 0.21}, "C5": {"Vzz_1e21_V_per_m2": 3.15, "asymmetry": 0.11}, "C6": {"Vzz_1e21_V_per_m2": 3.02, "asymmetry": 0.19}, "H1": {"Vzz_1e21_V_per_m2": 2.84, "asymmetry": 0.04, "isotope": "2H", "quadrupole_coupling_size_MHz": 0.196, "highest_NQR_line_MHz": 0.149}, "H2": {"Vzz_1e21_V_per_m2": 2.85, "asymmetry": 0.07, "isotope": "2H", "quadrupole_coupling_size_MHz": 0.197, "highest_NQR_line_MHz": 0.151}, "H3": {"Vzz_1e21_V_per_m2": 2.83, "asymmetry": 0.05, "isotope": "2H", "quadrupole_coupling_size_MHz": 0.196, "highest_NQR_line_MHz": 0.15}, "H4": {"Vzz_1e21_V_per_m2": 2.81, "asymmetry": 0.05, "isotope": "2H", "quadrupole_coupling_size_MHz": 0.194, "highest_NQR_line_MHz": 0.148}, "H5": {"Vzz_1e21_V_per_m2": 2.85, "asymmetry": 0.07, "isotope": "2H", "quadrupole_coupling_size_MHz": 0.197, "highest_NQR_line_MHz": 0.151}, "Te1": {"Vzz_1e21_V_per_m2": -0.28, "asymmetry": 0.0}, "Te2": {"Vzz_1e21_V_per_m2": -46.3, "asymmetry": 0.0}, "Cl": {"Vzz_1e21_V_per_m2": 17.1, "asymmetry": 0.07, "Vzz_axis": "towards a neighbouring Te", "isotope": "35Cl", "quadrupole_coupling_size_MHz": 33.7, "highest_NQR_line_MHz": 16.9}}}, "ground_state": {"method": "r²SCAN+rVV10", "program": "dft", "energy_above_hull_meV_per_atom": 170, "magnetic_order": "none"}, "notes_on_the_results": {"notes": ["Among the atoms of Cl, Vzz lies along 3 different directions.", "By Löwdin's projections, Cl's p orbital along the axis of Vzz holds 1.62 electrons, and the two across it 1.94 each on average. These counts move charge from anions to cations, so they compare only between sites with like neighbours, and to about 0.03 electron. In our tests such counts followed large changes of a gradient, but not always those of about 10%.", "The remaining notes are on the crystal's structure and ground state.", "The ground state's band edges weren't searched for again with spin–orbit coupling, so its gap with that may be too wide."]}, "run_times": {"this_property": ["r²SCAN+rVV10 single point with electric field gradients (75 atoms, 54 k-points): 28 s on 16 vCPUs (Intel Xeon).", "r²SCAN+rVV10 single point (75 atoms, 54 k-points): 70 s on 16 vCPUs (Intel Xeon).", "Together these used 26 vCPU-minutes."]}}